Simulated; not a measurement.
{"formula": "TlHgSbCl6", "space_group": "P-31c", "property": "relaxed structure and formation energy", "method": {"name": "r²SCAN+rVV10", "program": "our DFT code"}, "notes": ["A learned potential took the relaxation's first steps, and DFT finished it. No distortion of lower symmetry was looked for, except any that an order of spins or orbitals brings, so the crystal may be unstable against one.", "The values with spin–orbit coupling rest on a further run, with no atom moved. All the others leave it out. In our tests on six compounds, our DFT code and VASP differed by 0.01 eV per atom on average in the coupling's effect on the formation energy.", "The hull is built from a list of measured and predicted phases of these elements, in the same method. Most of those were relaxed by a learned potential and then loosely by DFT, which in a few left the potential's cell as it was.", "Without spin–orbit coupling, which lowers free atoms of Tl, Pb, Bi and Po, the cohesive energy is too high.", "Our list of phases has no other structure of this formula, so none was compared.", "Without spin–orbit coupling, the gap in r²SCAN+rVV10 of a halide of Tl or Pb is typically about 10% too narrow."], "structure": {"cell": {"a": 6.924, "c": 13.351}, "sites": [["Tl", "2b", 0, 0, 0], ["Hg", "2c", "1/3", "2/3", 0.25], ["Sb", "2d", "2/3", "1/3", 0.25], ["Cl", "12i", 0.0013, 0.3739, 0.6344]], "relaxed_in": "r²SCAN+rVV10", "before_relaxation": {"source": "a calculated one from the Alexandria database", "space_group": "P-31c", "cell": {"a": 7.04, "c": 13.965}, "sites": [["Tl", "2b", 0, 0, 0], ["Hg", "2c", "1/3", "2/3", 0.25], ["Sb", "2d", "2/3", "1/3", 0.25], ["Cl", "12i", 0.0038, 0.3717, 0.6401]]}}, "values": {"formation_energy_eV_per_atom": -0.991, "energy_above_hull_meV_per_atom": 65, "cohesive_energy_eV_per_atom": 2.52, "band_gap_eV": 2.38, "gap_is_direct": true, "least_direct_gap_eV": 2.38, "density_g_per_cm3": 4.43, "volume_Å3_per_atom": 30.8, "magnetic_order": "none", "formation_energy_with_spin_orbit_eV_per_atom": -0.961, "band_gap_with_spin_orbit_eV": 2.36, "least_direct_gap_with_spin_orbit_eV": 2.36, "dimensions_of_bonding": 3, "is_polar": false, "nearest_neighbours_Å": {"Sb–Cl": 2.67, "Hg–Cl": 2.68, "Tl–Cl": 3.15}, "neighbours": {"Tl": "6 Cl at 3.15 Å [TlCl₆ octahedron]", "Hg": "6 Cl at 2.68 Å [HgCl₆ octahedron, angles 83 to 98°]", "Sb": "6 Cl at 2.67 Å [SbCl₆ octahedron, angles 83 to 98°]", "Cl": "1 Sb at 2.67 Å, 1 Hg at 2.68 Å (Sb–Cl–Hg 97°) and 1 Tl at 3.15 Å"}, "shortest_distances_of_other_pairs_Å": {"Hg–Sb": 4.0}, "lowest_mixture_of_other_formulas": [{"formula": "TlHgCl3", "space_group": "Pnma", "share_of_atoms": 0.556, "formation_energy_eV_per_atom": -1.022, "structure_is_from": "the Materials Project"}, {"formula": "SbCl3", "space_group": "Pnma", "share_of_atoms": 0.444, "formation_energy_eV_per_atom": -1.099, "structure_is_from": "the Materials Project"}], "energy_above_that_mixture_meV_per_atom": 65}, "notes_on_the_results": {"notes": ["Through its 6 Cl, Tl shares corners with 6 Hg and 6 Sb. Through its 6 Cl, Hg shares edges with 3 Sb, and corners with 6 Tl. Through its 6 Cl, Sb shares edges with 3 Hg, and corners with 6 Tl.", "The formation energy is relative to hcp Tl, solid Hg, rhombohedral Sb and Cl₂ molecules.", "No moments survive from a start with parallel spins.", "The band gap is direct, at Γ."], "on_the_method": {"known_error": "On compounds with a large volume per atom in our tests, it missed measured formation enthalpies by 0.06 eV per atom and volumes by 1.7% on average. Its competing phases and elements may have used any of our builds. Put on one zero, their energies agreed within 0.13 meV per atom in nine of ten, but about one magnetic run in fifty ended in another state."}}, "run_times": {"relaxation_and_ground_state": ["The learned potential PET-MAD, first guess at the structure, which DFT may not use (18 atoms): 9 s on 4 vCPUs (Intel Xeon).", "Our DFT code, r²SCAN+rVV10 single point (18 atoms, 32 k-points, spin-polarised): 9 s on 16 vCPUs (Intel Xeon).", "Our DFT code, r²SCAN+rVV10 single point (18 atoms, 12 k-points): 11 s on 4 vCPUs (Intel Xeon).", "Our DFT code, r²SCAN+rVV10 relaxation, 2 runs (18 atoms): 9 s (75 k-points, 2 steps) and 19 s (32 k-points, 7 steps) on 16 vCPUs (Intel Xeon).", "Our DFT code, r²SCAN+rVV10 single point with band energies (18 atoms, 32 k-points, bands at 28 k-points): 7 s on 16 vCPUs (Intel Xeon).", "Our DFT code, r²SCAN+rVV10 single point with band energies (18 atoms, 32 k-points, bands at 3 k-points): 12 s on 4 vCPUs (Intel Xeon).", "Our DFT code, r²SCAN+rVV10+SOC single point with band energies (18 atoms, 12 k-points, bands at 7 k-points): 13 s on 16 vCPUs (Intel Xeon).", "Together these used 17 vCPU-minutes."]}}